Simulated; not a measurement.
{"material": "amorphous SiO₂/largely crystalline HfO₂ with an oxide layer of 75% Ge and 25% Ti", "family": "dipole layers between amorphous silica and largely crystalline hafnia", "design": {"dopant": "Ge", "codopant": "Ti", "share": 25}, "added_cations_1e14_per_cm2": {"Ge": 5.44, "Ti": 1.81}, "method": "Learned potentials made this structure. NEP89 quenched the two films, and PET-MAD relaxed them, and then, with every mass set to 25 u, melted the middle of the stack at 5000 K, held it at 3200 K for 4.5 ps, cooled it to 1400 K in 9 ps and then to 100 K, and relaxed it. r²SCAN at 500 eV (PAW, Γ point, dipole correction) then relaxed it for up to 12 steps, towards 0.12 eV/Å. Atoms tagged 0 stayed where the potentials put them, and those tagged 2 moved as one body. The undoped stacks' and crystalline oxides' values were calculated beforehand in the DFT code, with the same PAW files. A threshold shift is the vacuum step of a blank, which is the same stack with a layer of HfO₂, less this stack's.", "check_against_measurements": "This method missed its check: for six elements, differences between mean shifts were 0.32 V off, where 0.25 was allowed and predicting no change gives 0.44. That supports a large change's direction, and not its size. The other quantities are unchecked. No measured shift was compared for Ge. Measured with Ti alone, in other stacks: about +0.25 V for 1 nm of its oxide (Maeng et al., Applied Physics Letters 96, 082905, 2010).", "limits": "There is no silicon channel, gate metal or fixed charge, and the layer was put at the interface by hand. The potentials have no explicit long-range electrostatics. PET-MAD's energies favour large dipoles more than r²SCAN's do, so it probably exaggerates differences between layers. The slab's free faces can set its gap. The melt's height is fixed by an assumed volume for each oxide, which the added thickness mostly repeats.", "note": "This is one small glass. Its step scatters from glass to glass by 0.6 to 1.2 V, depending on the layer, so only the mean of many is a prediction. A state's shares are as the DFT code divides it among the atoms, and another division would give other shares.", "zero_of_the_shifts": "The blank only adds HfO₂ to HfO₂, which should shift nothing, yet its vacuum step lies 0.26 ± 0.05 V from that of the stack with no layer, for an unknown cause. So the zero of these shifts is unsure by about that much, and those from the blank were mostly more negative than the measured ones. This layer's mean shift is negative from the blank and positive from the stack with no layer, so the calculation doesn't show which way it moves a threshold.", "threshold_shift_of_all_cells_V": {"mean": -0.03, "standard_error": 0.064, "cells": 124, "mean_from_the_stack_with_no_layer": 0.237}, "r2SCAN": {"vacuum_step_hafnia_less_silica_eV": -2.945, "slab_gap_eV": 2.817, "highest_filled_state_shares": {"Si": 0.03, "O": 0.95, "Hf": 0.0, "Ge": 0.0, "Ti": 0.01}, "lowest_empty_state_shares": {"Si": 0.0, "O": 0.19, "Hf": 0.02, "Ge": 0.06, "Ti": 0.73}, "threshold_shift_V": 1.251, "largest_force_left_eV_per_angstrom": 0.082, "dopants": {"Ge": {"effective_coordination_number": 4.45, "oxygen_bond_angstrom": 1.806, "share_of_its_oxygens_on_Si": 0.29, "share_of_its_oxygens_on_Hf": 0.62}, "Ti": {"effective_coordination_number": 3.66, "oxygen_bond_angstrom": 1.827, "share_of_its_oxygens_on_Si": 0.5, "share_of_its_oxygens_on_Hf": 0.25}}, "Si_O_Si_bridges": 40, "oxygens_on_one_Si": 16, "O_O_bonds": 0}, "structure_from_the_learned_potentials": {"cell_angstrom": [10.5, 10.5, 29.0], "elements": "Si O O O O O Si O O O O O Si Si O Si O O O Si O O O Si O Si Si Si O O Si Si O Si Si Si O O O Si Si O Si O O Si O O O O O Si O Si O O O O Si O Si O Si O O O O O O O O O O O O O O O Hf Hf O O O O O Hf Hf Hf Hf O O O O O O O Hf O Hf Hf O Hf O Hf Hf O O O O O Hf O O O O O O Hf O O O Hf O O Hf Hf O Hf O O Hf O Hf Hf O Hf O O O O O O Hf Hf Ge Ge O Ge Ti O O O O O O O O O O O Ti Ge Ge O O O O Ge", "tags": "110111110011111110000100100001110110001000001000001010101010001011100111111222121221212111212211212222212221112112122112121111122212212211122211111111111111111111111111", "positions_angstrom": [[2.039, 1.074, 13.292], [6.93, 2.856, 13.991], [5.498, 1.942, 7.754], [7.029, 7.798, 13.797], [9.686, 7.784, 13.838], [3.678, 7.765, 10.016], [2.546, 6.773, 9.415], [3.148, 0.865, 12.146], [8.62, 5.064, 6.654], [3.021, 6.167, 7.96], [5.521, 1.868, 12.007], [7.076, 5.518, 16.435], [5.204, 7.952, 10.537], [8.37, 7.08, 13.234], [3.574, 3.433, 11.253], [3.557, 2.447, 15.197], [5.889, 6.495, 10.712], [2.45, 4.68, 5.751], [6.457, 4.384, 7.983], [3.416, 8.642, 6.215], [3.221, 0.674, 7.394], [8.106, 5.852, 9.277], [1.993, 8.897, 7.011], [6.089, 3.212, 6.932], [9.616, 3.498, 14.799], [8.752, 9.887, 7.276], [2.376, 6.126, 6.445], [6.188, 8.374, 7.766], [5.011, 3.895, 5.928], [3.994, 1.38, 9.81], [2.446, 4.502, 11.662], [6.012, 1.621, 13.54], [9.232, 0.253, 5.976], [7.436, 5.959, 10.764], [0.075, 2.411, 11.614], [0.744, 7.982, 7.538], [3.233, 3.182, 7.746], [9.786, 8.64, 7.448], [1.154, 7.568, 9.072], [7.53, 5.58, 7.77], [8.826, 3.444, 6.555], [0.48, 1.343, 7.594], [0.002, 1.269, 6.034], [3.533, 9.895, 5.185], [2.297, 5.626, 10.518], [3.462, 3.5, 6.147], [7.404, 2.807, 6.084], [4.726, 8.61, 7.148], [8.807, 0.345, 8.595], [3.287, 2.171, 5.24], [4.78, 1.581, 14.604], [3.953, 1.818, 8.296], [8.407, 5.574, 13.8], [2.821, 0.724, 5.788], [10.458, 1.891, 10.088], [9.991, 2.781, 5.627], [6.754, 0.172, 13.54], [9.069, 2.975, 8.097], [8.468, 5.616, 17.21], [6.768, 6.92, 7.348], [9.789, 1.638, 8.654], [0.836, 6.633, 6.607], [4.07, 1.905, 11.325], [7.237, 9.408, 7.102], [5.216, 8.84, 11.899], [2.101, 10.36, 14.357], [0.627, 1.205, 12.55], [3.229, 7.18, 5.534], [1.272, 0.677, 5.273], [7.385, 4.582, 11.592], [1.751, 5.528, 15.838], [6.073, 8.665, 9.352], [0.811, 3.434, 17.7], [0.195, 1.099, 15.985], [8.852, 1.992, 19.92], [9.963, 5.385, 23.766], [1.906, 5.391, 23.805], [7.474, 3.643, 21.997], [2.53, 1.854, 18.492], [0.758, 0.135, 23.386], [5.865, 3.245, 17.733], [10.0, 3.635, 21.809], [1.907, 8.884, 23.806], [8.978, 5.339, 20.242], [4.708, 5.397, 23.747], [10.367, 0.115, 19.765], [3.338, 8.89, 22.271], [10.143, 3.699, 19.643], [1.991, 5.283, 17.854], [6.778, 0.27, 18.351], [4.709, 1.896, 23.749], [3.428, 8.624, 19.716], [10.0, 7.137, 21.809], [4.749, 7.142, 21.789], [1.48, 10.439, 18.062], [6.065, 8.75, 19.802], [8.591, 5.393, 22.293], [9.782, 5.902, 16.349], [8.59, 1.893, 22.293], [0.758, 7.138, 23.388], [7.476, 7.145, 21.998], [5.999, 0.145, 23.381], [4.708, 8.894, 23.745], [5.24, 5.025, 16.919], [0.76, 3.636, 23.388], [2.22, 0.137, 21.988], [4.748, 3.64, 21.793], [9.312, 10.177, 18.177], [8.023, 9.284, 16.256], [2.978, 5.137, 13.066], [6.0, 3.644, 23.38], [4.047, 3.921, 15.636], [8.768, 4.041, 17.885], [7.148, 5.394, 23.81], [3.586, 2.029, 20.216], [2.222, 3.64, 21.991], [9.963, 8.893, 23.765], [7.532, 8.871, 18.274], [6.14, 2.081, 20.011], [1.91, 1.886, 23.805], [3.991, 0.47, 18.336], [6.0, 7.144, 23.378], [3.689, 5.433, 20.258], [0.898, 1.872, 19.778], [4.837, 7.055, 19.524], [0.332, 7.327, 15.328], [0.297, 9.22, 16.06], [3.339, 1.889, 22.274], [7.15, 1.896, 23.815], [7.472, 0.146, 21.999], [4.856, 3.723, 19.716], [7.148, 8.896, 23.811], [3.338, 5.392, 22.273], [5.246, 0.219, 19.727], [2.22, 7.14, 21.986], [8.59, 8.895, 22.292], [8.801, 8.788, 20.122], [8.461, 1.66, 16.653], [2.393, 2.486, 14.058], [4.747, 0.143, 21.792], [9.968, 1.886, 23.762], [9.998, 0.133, 21.806], [10.067, 7.074, 19.709], [7.408, 2.169, 18.37], [1.717, 10.454, 16.067], [4.498, 8.175, 16.142], [9.135, 2.758, 12.162], [9.312, 10.446, 16.407], [8.151, 3.9, 13.136], [4.441, 6.518, 15.331], [2.94, 8.918, 16.763], [1.032, 3.722, 11.743], [5.678, 7.986, 17.435], [4.827, 9.202, 14.796], [3.364, 3.751, 18.263], [3.751, 6.338, 17.801], [5.897, 5.407, 18.986], [0.859, 8.859, 19.941], [1.987, 7.455, 14.242], [8.32, 7.057, 11.606], [9.908, 2.92, 16.32], [2.892, 6.004, 14.548], [5.972, 9.111, 13.464], [1.131, 7.31, 18.033], [2.777, 1.548, 16.382], [8.51, 6.933, 18.25], [0.865, 5.341, 19.553], [2.097, 8.752, 18.541]]}, "structure_after_r2SCAN": {"cell_angstrom": [10.5, 10.5, 29.0], "elements": "Si O O O O O Si O O O O O Si Si O Si O O O Si O O O Si O Si Si Si O O Si Si O Si Si Si O O O Si Si O Si O O Si O O O O O Si O Si O O O O Si O Si O Si O O O O O O O O O O O O O O O Hf Hf O O O O O Hf Hf Hf Hf O O O O O O O Hf O Hf Hf O Hf O Hf Hf O O O O O Hf O O O O O O Hf O O O Hf O O Hf Hf O Hf O O Hf O Hf Hf O Hf O O O O O O Hf Hf Ge Ge O Ge Ti O O O O O O O O O O O Ti Ge Ge O O O O Ge", "tags": "110111110011111110000100100001110110001000001000001010101010001011100111111222121221212111212211212222212221112112122112121111122212212211122211111111111111111111111111", "positions_angstrom": [[1.88, 0.97, 13.21], [6.753, 2.787, 14.015], [5.498, 1.942, 7.754], [6.806, 7.705, 13.819], [9.444, 7.64, 13.943], [3.602, 7.708, 10.042], [2.485, 6.73, 9.405], [2.973, 0.7, 12.064], [8.62, 5.064, 6.654], [3.021, 6.167, 7.96], [5.283, 1.853, 12.101], [6.803, 5.466, 16.349], [5.137, 7.913, 10.504], [8.146, 6.963, 13.279], [3.264, 3.283, 11.228], [3.361, 2.365, 15.16], [5.805, 6.45, 10.676], [2.45, 4.68, 5.751], [6.457, 4.384, 7.983], [3.416, 8.642, 6.215], [3.221, 0.674, 7.394], [8.083, 5.844, 9.29], [1.993, 8.897, 7.011], [6.089, 3.212, 6.932], [9.451, 3.424, 14.688], [8.752, 9.887, 7.276], [2.376, 6.126, 6.445], [6.188, 8.374, 7.766], [5.011, 3.895, 5.928], [4.009, 1.333, 9.798], [2.225, 4.441, 11.62], [5.822, 1.55, 13.599], [9.232, 0.253, 5.976], [7.343, 5.905, 10.738], [-0.102, 2.392, 11.615], [0.744, 7.982, 7.538], [3.233, 3.182, 7.746], [9.786, 8.64, 7.448], [1.115, 7.551, 9.072], [7.53, 5.58, 7.77], [8.826, 3.444, 6.555], [0.48, 1.343, 7.594], [0.002, 1.269, 6.034], [3.533, 9.895, 5.185], [2.167, 5.546, 10.457], [3.462, 3.5, 6.147], [7.404, 2.807, 6.084], [4.726, 8.61, 7.148], [8.807, 0.345, 8.595], [3.287, 2.171, 5.24], [4.629, 1.481, 14.71], [3.953, 1.818, 8.296], [8.123, 5.45, 13.815], [2.821, 0.724, 5.788], [10.447, 1.906, 10.083], [9.991, 2.781, 5.627], [6.579, 0.111, 13.567], [9.069, 2.975, 8.097], [8.185, 5.548, 17.137], [6.768, 6.92, 7.348], [9.789, 1.638, 8.654], [0.836, 6.633, 6.607], [3.888, 1.807, 11.317], [7.237, 9.408, 7.102], [5.138, 8.812, 11.858], [1.876, 10.285, 14.305], [0.456, 1.176, 12.528], [3.229, 7.18, 5.534], [1.272, 0.677, 5.273], [7.236, 4.498, 11.519], [1.512, 5.41, 15.764], [6.034, 8.637, 9.356], [0.497, 3.369, 17.645], [-0.099, 1.06, 15.899], [8.505, 1.944, 19.831], [9.593, 5.342, 23.665], [1.536, 5.348, 23.704], [7.104, 3.6, 21.896], [2.183, 1.814, 18.409], [0.388, 0.092, 23.284], [5.555, 3.221, 17.665], [9.63, 3.592, 21.707], [1.537, 8.841, 23.704], [8.619, 5.3, 20.148], [4.337, 5.354, 23.646], [10.026, 0.062, 19.669], [2.968, 8.847, 22.169], [9.797, 3.652, 19.554], [1.68, 5.224, 17.78], [6.434, 0.225, 18.248], [4.339, 1.853, 23.647], [3.062, 8.556, 19.633], [9.63, 7.094, 21.708], [4.378, 7.099, 21.687], [1.156, 10.402, 17.99], [5.718, 8.71, 19.706], [8.221, 5.35, 22.192], [9.561, 5.75, 16.349], [8.22, 1.85, 22.191], [0.388, 7.094, 23.286], [7.106, 7.102, 21.896], [5.628, 0.102, 23.279], [4.337, 8.851, 23.643], [4.959, 5.013, 16.829], [0.389, 3.593, 23.286], [1.85, 0.094, 21.886], [4.377, 3.597, 21.691], [8.986, 10.14, 18.075], [7.698, 9.266, 16.16], [2.812, 5.095, 12.999], [5.63, 3.601, 23.279], [3.815, 3.857, 15.573], [8.435, 3.981, 17.828], [6.777, 5.352, 23.709], [3.234, 2.003, 20.128], [1.852, 3.597, 21.889], [9.593, 8.85, 23.663], [7.192, 8.84, 18.156], [5.81, 2.042, 19.921], [1.539, 1.843, 23.704], [3.65, 0.423, 18.275], [5.63, 7.101, 23.276], [3.326, 5.382, 20.153], [0.552, 1.82, 19.705], [4.49, 7.02, 19.434], [0.132, 7.253, 15.398], [-0.0, 9.196, 15.991], [2.969, 1.846, 22.172], [6.78, 1.853, 23.714], [7.102, 0.103, 21.897], [4.521, 3.679, 19.612], [6.777, 8.853, 23.71], [2.968, 5.349, 22.171], [4.924, 0.182, 19.638], [1.849, 7.097, 21.884], [8.22, 8.852, 22.19], [8.444, 8.758, 20.023], [8.171, 1.624, 16.568], [2.295, 2.384, 13.94], [4.376, 0.1, 21.69], [9.597, 1.844, 23.66], [9.628, 0.09, 21.705], [9.717, 7.031, 19.61], [7.077, 2.12, 18.265], [1.415, 10.425, 15.983], [4.182, 8.137, 16.046], [8.911, 2.619, 12.105], [9.007, 10.412, 16.302], [7.939, 3.798, 13.068], [4.165, 6.471, 15.267], [2.637, 8.89, 16.68], [0.766, 3.764, 11.808], [5.364, 7.925, 17.34], [4.566, 9.131, 14.696], [3.043, 3.699, 18.168], [3.425, 6.303, 17.714], [5.558, 5.378, 18.909], [0.506, 8.791, 19.832], [1.74, 7.404, 14.249], [8.192, 6.966, 11.657], [9.635, 2.88, 16.234], [2.635, 5.935, 14.474], [5.805, 9.049, 13.449], [0.805, 7.278, 17.865], [2.477, 1.521, 16.311], [8.202, 6.896, 18.138], [0.496, 5.318, 19.446], [1.76, 8.714, 18.433]]}, "run_times": ["melt and quench of 2 cells with the learned potential PET-MAD, 64 runs (168 atoms): 2,478 to 6,967 s each on 4 vCPUs (AMD EPYC, Intel Xeon).", "r²SCAN relaxation, 127 runs (168 atoms): 91 to 1,007 s each on 16 vCPUs (AMD EPYC, Intel Xeon).", "HSE06 single point, 4 runs (168 atoms): 656 to 1,028 s each on 16 vCPUs (AMD EPYC, Intel Xeon)."]}